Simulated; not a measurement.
{"formula": "Sr3Ag4Zn2", "space_group": "C2/m", "property": "Bader charges", "method": {"name": "r²SCAN, with Bader's analysis of the density", "program": "our DFT code", "known_error": "In our tests on over 100 crystals, our DFT code's and VASP's mean charges of an element differed by 0.01 e in the median, and by about 0.3 e at most, in perchlorates, where our DFT code's match a calculation with all the electrons."}, "notes": ["Sites are numbered by element in the order of the structure's list, and are given only where an element's atoms differ by 0.05 e or more.", "A Bader charge is not an oxidation state: in a salt it's usually smaller, and in an alloy it also counts how the atoms share the space.", "Our own script averages the atoms' charges, and gives any maximum of the density on a bond between two like atoms of a non-metal or metalloid to those atoms.", "Electrons between the atoms, as in an electride, count as an atom's unless the density has a maximum there."], "caution": "The crystal's structure or ground state is in some doubt; see the notes after the results.", "values": {"mean_charges_e": {"Sr": 1.38, "Ag": -0.85, "Zn": -0.37}, "charges_of_unlike_sites_e": {"Ag1": -0.88, "Ag2": -0.82}, "mean_basin_volumes_Å3": {"Sr": 20.8, "Ag": 31.0, "Zn": 24.9}}, "structure": {"cell": {"a": 11.677, "b": 4.634, "c": 9.076, "beta": 106.01}, "sites": [["Sr", "2a", 0, 0, 0], ["Sr", "4i", 0.3361, 0, 0.3305], ["Ag", "4i", 0.0624, 0, 0.3876], ["Ag", "4i", 0.2823, 0, 0.9371], ["Zn", "4i", 0.3863, 0, 0.7161]], "relaxed_in": "r²SCAN", "starting_structure": "a calculated one from the Alexandria database"}, "ground_state": {"method": "r²SCAN", "program": "our DFT code", "energy_above_hull_meV_per_atom": 11, "magnetic_order": "none"}, "notes_on_the_results": {"notes": ["The remaining notes are on the crystal's structure and ground state.", "The crystal's relaxation moved far from the starting structure."]}, "run_times": {"this_property": ["Our DFT code, r²SCAN single point with Bader charges (9 atoms, 450 k-points): 10 s on 16 vCPUs (AMD EPYC)."]}}